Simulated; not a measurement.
{"formula": "Fe3SnGe", "space_group": "R-3m", "property": "surface energy and work function", "of": {"face": "(0 0 0 1)", "termination": "half a plane of Sn, with Fe3Ge at 2.31 Å beneath it as cut"}, "method": {"name": "r²SCAN on a slab", "program": "dft", "known_error": "In our r²SCAN tests on four faces of Fe and Ni, work functions were 0.25 to 1.0 eV too low, and Fe's mean surface energy matched measurement; other magnets' are untested."}, "notes": ["The slab was started in the crystal's magnetic order, and no other was tried at the face.", "The surface stress is rough: in our test on one face of a metal, it went from 0.8 to 1.9 N/m with the mesh and the thickness.", "The moments are sizes, for each element's outermost atoms, however deep those lie. Each is within a sphere whose radius is about 0.4 of its atom's shortest bond, so a change in that bond at the face changes the value by that alone.", "The cut leaves half of one plane on each side, and a face that ends in a whole plane can have very different values.", "The cut breaks 26.6 Fe–Sn (2.72 to 2.74 Å) and 4.4 Sn–Sn (2.95 Å) bonds per nm², for the two new faces together.", "The slab is bare and stoichiometric. A learned potential (PET-OMat) chose its cut and starting positions, from which r²SCAN relaxed it. A reconstruction may have been missed, and no other thickness was tried.", "The values leave out spin–orbit coupling.", "The remaining notes are on the crystal's structure and ground state.", "r²SCAN puts the magnetic metals Cr, Fe and Co too low in energy beside many of their compounds, so one that has been made can seem unstable, most of all where that element is among its competing phases. r²SCAN puts grey tin, the reference for Sn, about 0.1 eV per atom too far below white tin, the metal (against the real difference in Mehl et al., arXiv:2010.07168). So a metal's formation energy can be about 0.1 eV too high for each Sn atom, as our fit to measured intermetallics also finds, with a wide scatter. That changes its energy above the hull only where elemental Sn is a competing phase.", "r²SCAN can give a metal moments that are too large, or that the real one lacks, and can choose the wrong order."], "values": {"surface_energy_J_per_m2": 1.14, "work_function_eV": 4.7, "tensile_surface_stress_averaged_over_directions_N_per_m": 1.9, "outer_atoms_move_out_from_slab_middle_A": {"Sn": 0.06}, "moment_within_spheres_of_topmost_atoms_μB": {"Fe": 2.74}, "their_moment_within_spheres_in_the_crystal_μB": {"Fe": 2.57}}, "structure": {"cell": {"a": 5.101, "c": 20.355}, "sites": [["Fe", "18h", 0.1634, 0.8366, 0.4462], ["Sn", "6c", 0, 0, 0.3317], ["Ge", "6c", 0, 0, 0.116]], "relaxed_in": "r²SCAN", "starting_structure": "a calculated one, made by putting other elements into a structure from the Materials Project or the Crystallography Open Database and relaxing it with the learned potential PET-OMat", "slab": {"atoms": 40, "thickness_A": 13.6, "surface_cell": {"a": 5.1, "b": 8.84, "gamma": 90.0}}}, "ground_state": {"method": "r²SCAN", "program": "dft", "energy_above_hull_meV_per_atom": 66, "magnetic_order": "ferromagnetic"}, "notes_on_the_results": {"notes": ["Another cut of this face gives 0.97 J/m², as the mean of its two sides."]}, "run_times": {"this_property": ["The learned potential PET-OMat, first guess at the structure, which DFT may not use (10 atoms): 11 s on 4 vCPUs (AMD EPYC).", "The learned potential PET-OMat, screening and relaxations of candidate slabs, 3 runs (at most 96 atoms): from 39 s (1 face) to 1.9 min (12 faces) on 16 vCPUs, summing to 3.8 min.", "r²SCAN relaxation in a fixed cell, 4 runs (spin-polarised, cell with vacuum): from 46 s (20 atoms, 64 k-points, 5 steps) to 3.1 min (40 atoms, 40 k-points, 7 steps) on 16 vCPUs (AMD EPYC), summing to 8.3 min.", "r²SCAN single point, 8 runs (spin-polarised): from 36 s (20 atoms, 121 k-points, cell with vacuum) to 3.2 min (20 atoms, 770 k-points) on 16 vCPUs (AMD EPYC), summing to 14 min.", "Together these used 7.1 vCPU-hours.", "These runs were for 4 cuts of its faces together."]}}